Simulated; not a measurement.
{"formula": "RbNa3Ag2As2", "space_group": "Pm", "property": "effective masses", "method": {"name": "r²SCAN+rVV10 without spin–orbit coupling or phonons, as the bare bands' conductivity masses, averaged over each edge's carriers at 300 K", "program": "The DFT code and BoltzTraP2 26.3.1", "known_error": "In our tests against HSE06 with spin–orbit coupling, r²SCAN's mean masses were 8% off for the electrons of 12 semiconductors and 13% off for the holes of nine, which were mostly too light."}, "notes": ["A carrier's mass is the harmonic mean over directions.", "The distance to the next band is the least at one k-point, among the states within 0.1 eV of the edge.", "Coordinates of k are in the reciprocal axes of the conventional cell."], "caution": "The crystal's structure or ground state is in some doubt; see the notes after the results.", "structure": {"cell": {"a": 5.761, "b": 5.662, "c": 6.327, "beta": 102.22}, "sites": [["Rb", "1a", 0, 0, 0], ["Na", "1a", 0.3614, 0, 0.6592], ["Na", "1b", 0.0902, 0.5, 0.3748], ["Na", "1b", 0.7272, 0.5, 0.6866], ["Ag", "2c", 0.5486, 0.2534, 0.1835], ["As", "1a", 0.8013, 0, 0.4734], ["As", "1b", 0.2958, 0.5, 0.8854]], "relaxed_in": "r²SCAN+rVV10", "starting_structure": "a calculated one from the Open Quantum Materials Database"}, "values": {"electron_mass_mₑ": 0.26, "electron_masses_by_direction_mₑ": {"along b": 0.16, "at 19° from the normal to the ab plane": 0.3, "at 19° from a": 0.44}, "electron_density_of_states_mass_mₑ": 0.27, "effective_density_of_conduction_states_at_300_K_per_cm3": 3.4e+18, "conduction_bottom_at": "Γ", "distance_to_the_next_conduction_band_eV": 0.71, "hole_mass_mₑ": 0.57, "hole_masses_by_direction_mₑ": {"along b": 0.24, "at 8° from [101]": 1.3, "at 13° from [10−1]": 2.7}, "hole_density_of_states_mass_mₑ": 0.91, "effective_density_of_valence_states_at_300_K_per_cm3": 2.2e+19, "valence_top_at": "zone-boundary point k = (0, 0, 0.5)", "distance_to_the_next_valence_band_eV": 0.14}, "ground_state": {"method": "r²SCAN+rVV10", "program": "dft", "energy_above_hull_meV_per_atom": 50, "magnetic_order": "none"}, "notes_on_the_results": {"notes": ["The remaining notes are on the crystal's structure and ground state.", "At its size, the gap in r²SCAN+rVV10 is typically 20 to 40% too narrow, by our tests, and can be under half the real one."]}, "run_times": {"this_property": ["r²SCAN+rVV10 single point with band energies, 5 runs (8 atoms, 120 k-points): from 14 s (bands at 299 k-points) to 24 s (bands at 320 k-points) on 16 vCPUs (Intel Xeon), summing to 97 s.", "BoltzTraP2, band interpolation and Boltzmann transport (8 atoms, 3 bands, 606 irreducible k-points): 6 s on 4 vCPUs (Intel Xeon).", "Together these used 26 vCPU-minutes."]}}